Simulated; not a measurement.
{"formula": "CaY2", "space_group": "I4/mmm", "property": "magnetic ground state among collinear orders", "method": {"name": "r²SCAN", "program": "dft", "known_error": "On metals with no moment on V to Ni or in an f shell in our tests, it told rightly whether a magnet has a net moment or is an antiferromagnet in 4 of 7, gave moments to 7 of 18 that have no magnetic order, and made weak magnets' moments several times too large. Its competing phases and elements may have used any of our builds. Put on one zero, their energies agreed within 0.13 meV per atom in nine of ten, but about one magnetic run in fifty ended in another state."}, "notes": ["The moments are spins alone, and a site's is that within a sphere whose radius is about 0.4 of its atom's shortest bond.", "r²SCAN can give a metal moments that are too large, or that the real one lacks, and can choose the wrong order."], "caution": "Some of these results are doubtful; see the notes after them.", "structure": {"cell": {"a": 3.78, "c": 15.215}, "sites": [["Ca", "2a", 0, 0, 0], ["Y", "4e", 0, 0, 0.3227]], "relaxed_in": "r²SCAN", "starting_structure": "a calculated one from the Alexandria database"}, "values": {"magnetic_order": "ferromagnetic", "kind_of_order_is_decided_in_this_method": true, "net_moment_μB_per_formula_unit": 0.7, "magnetisation_T": 0.075, "site_moments_μB": {"Ca": -0.05, "Y": 0.23}, "spin_polarisation_at_fermi_level_percent": -28, "list_of_orders": [{"order": "parallel spins", "energy_meV_per_magnetic_atom": 0}, {"order": "spins opposed in none of the Y–Y pairs at 3.47 Å and all at 5.41 Å", "energy_meV_per_magnetic_atom": 10.3}, {"order": "spins opposed in 1/4 of the Y–Y pairs at 3.47 Å and none at 5.41 Å", "energy_meV_per_magnetic_atom": 24}, {"order": "no moments", "energy_meV_per_magnetic_atom": 36}]}, "ground_state": {"method": "r²SCAN", "program": "dft", "energy_above_hull_meV_per_atom": 96}, "notes_on_the_results": {"notes": ["By their coarse meshes of k-points, the list's energies can be several meV off.", "The polarisation is averaged over about 0.1 eV, and is negative since it favours the minority spin.", "Another structure of this formula, one built by analogy in space group C2/m, lies 43 meV per atom below the crystal.", "This is the lowest state found from ten collinear starts. The list's distances and energies, per Y, are from rougher runs with fewer k-points, on the structure relaxed from parallel spins. With the two compared states relaxed and with the full k-points, the best other state lies 4.1 meV per Y higher.", "The best other state, which lay at +10.3 meV per Y in the rougher runs, has relaxed into a structure that differs from the ground state's by a strain of up to 4.8%. A start with parallel spins that is relaxed from there reaches no clearly lower form."]}}